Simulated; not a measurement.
{"formula": "Ba2PdPtO6", "space_group": "P-3m1", "property": "electronic permittivity and Born charges", "method": {"name": "HSE06 perturbation theory, with the ions held, on the structure from r²SCAN", "program": "dft", "known_error": "In our tests of HSE06 on 19 crystals without moments, the electronic permittivity was typically 2% from the measured one, and at worst 35% too low."}, "notes": ["The indices and the reflectance, at normal incidence, hold well below the gap and above the vibrations, and the polarisability is by Clausius and Mossotti's relation. A single permittivity is a mean over directions, and the single index and the reflectance follow from the mean electronic permittivity. The principal indices are listed lowest first, and the birefringence is their spread.", "Tensors have x along a and y in the plane of a and b, and a Born tensor is that of the atom at its site's listed position, with a row for each direction of the field.", "The values leave out spin–orbit coupling.", "The remaining notes are on the crystal's structure and ground state.", "In our tests on compounds of Rh, Ir, Pd, Pt or Au with oxygen or a halogen, the gap in r²SCAN was typically 30 to 50% narrower than HSE06's, which may itself be too wide."], "caution": "Some of these results are doubtful; see the notes after them.", "values": {"electronic_permittivity": 4.8, "refractive_index": 2.19, "principal_refractive_indices": [1.966, 1.966, 2.58], "birefringence": 0.615, "reflectance_below_the_gap": 0.139, "electronic_polarisability_Å3_per_formula_unit": 20.1, "electronic_permittivity_tensor": [[3.86, 0, 0], [0, 3.86, 0], [0, 0, 6.66]], "born_charges_e": [{"site": "Ba", "mean": 2.98, "tensor": [[3.22, 0, 0], [0, 3.22, 0], [0, 0, 2.51]]}, {"site": "Pd", "mean": 2.81, "tensor": [[1.56, 0, 0], [0, 1.56, 0], [0, 0, 5.31]]}, {"site": "Pt", "mean": 2.91, "tensor": [[1.41, 0, 0], [0, 1.41, 0], [0, 0, 5.91]]}, {"site": "O", "mean": -1.95, "tensor": [[-1.77, 0.35, 0.04], [0.35, -1.37, -0.02], [-0.01, 0.01, -2.71]]}]}, "structure": {"cell": {"a": 5.691, "c": 5.366}, "sites": [["Ba", "2d", "1/3", "2/3", 0.2423], ["Pd", "1a", 0, 0, 0], ["Pt", "1b", 0, 0, 0.5], ["O", "6i", 0.1537, 0.8463, 0.7517]], "relaxed_in": "r²SCAN", "starting_structure": "a calculated one from the Alexandria database"}, "ground_state": {"method": "r²SCAN", "program": "dft", "energy_above_hull_meV_per_atom": 32, "magnetic_order": "none"}, "notes_on_the_results": {"notes": ["The structure's stability wasn't tested in HSE06. In r²SCAN a vibration at Γ is imaginary, at 54i cm⁻¹."]}, "run_times": {"this_property": ["HSE06 single point (10 atoms, 36 k-points): 11 s on 16 vCPUs (Intel Xeon).", "HSE06 DFPT permittivity and Born charges with their ground state (10 atoms, 36 k-points, further k-points of its own for the field's response): 31 s on 16 vCPUs (Intel Xeon).", "Together these used 11 vCPU-minutes."]}}